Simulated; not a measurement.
{"formula": "Zr3Mn8In", "space_group": "P3m1", "property": "Bader charges", "method": {"name": "r²SCAN, with Bader's analysis of the density", "program": "our DFT code", "known_error": "In our tests on over 100 crystals, our DFT code's and VASP's mean charges of an element differed by 0.01 e in the median, and by about 0.3 e at most, in perchlorates, where our DFT code's match a calculation with all the electrons."}, "notes": ["Sites are numbered by element in the order of the structure's list, and are given only where an element's atoms differ by 0.05 e or more.", "A Bader charge is not an oxidation state: in a salt it's usually smaller, and in an alloy it also counts how the atoms share the space.", "Our own script averages the atoms' charges, and gives any maximum of the density on a bond between two like atoms of a non-metal or metalloid to those atoms.", "Electrons between the atoms, as in an electride, count as an atom's unless the density has a maximum there.", "The remaining notes are on the crystal's structure and ground state.", "A non-collinear magnetic order, of which none was calculated, may be lower.", "r²SCAN can give a metal moments that are too large, or that the real one lacks, and can choose the wrong order.", "r²SCAN's large moments on Mn made several metals' volumes over 5% too large in our tests."], "caution": "The crystal's structure or ground state is in some doubt; see the notes after the results.", "structure": {"cell": {"a": 5.235, "c": 8.35}, "sites": [["Zr", "1a", 0, 0, 0], ["Zr", "1a", 0, 0, 0.3575], ["Zr", "1b", "1/3", "2/3", 0.505], ["Mn", "1c", "2/3", "1/3", 0.4296], ["Mn", "1c", "2/3", "1/3", 0.9325], ["Mn", "3d", 0.4966, 0.5034, 0.186], ["Mn", "3d", 0.8376, 0.1624, 0.6796], ["In", "1b", "1/3", "2/3", 0.8729]], "relaxed_in": "r²SCAN", "starting_structure": "a calculated one, made by putting other elements into a structure from the Materials Project or the Crystallography Open Database and relaxing it with the learned potential PET-OMat"}, "values": {"mean_charges_e": {"Zr": 1.18, "Mn": -0.4, "In": -0.3}, "charges_of_unlike_sites_e": {"Mn1": -0.5, "Mn2": -0.27, "Mn3": -0.46, "Mn4": -0.35}, "mean_basin_volumes_Å3": {"Zr": 16.0, "Mn": 16.1, "In": 21.4}}, "ground_state": {"method": "r²SCAN", "program": "our DFT code", "energy_above_hull_meV_per_atom": 14, "magnetic_order": "antiferromagnetic"}, "notes_on_the_results": {"notes": ["The remaining notes are on the crystal's structure and ground state.", "In its magnetic order, a distortion strains the crystal by up to 1.2% and shifts atoms by up to 0.08 Å, which is averaged out in the structure that is given."]}, "run_times": {"this_property": ["Our DFT code, r²SCAN single point with Bader charges (24 atoms, 216 k-points, spin-polarised): 2.4 min on 16 vCPUs (AMD EPYC)."]}}